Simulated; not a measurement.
{"formula": "Ti2FeAl3", "space_group": "P6_3/mmc", "property": "orbital make-up of the electronic states", "method": {"name": "r²SCAN, with Löwdin's projections of the states", "program": "our DFT code", "known_error": "In our tests on 61 crystals, our DFT code and VASP agreed within 0.05 eV on a centre and 1 point on a share nine times in ten, but another choice of orbitals often changes a share by 10 to 60% of itself, and typically moves a centre by 0.1 eV, or by 0.3 for an early metal's d and 0.7 for a metal's p."}, "notes": ["Our DFT code projects the states on free atoms' orbitals, made orthogonal by Löwdin's method, and our own script averages over energy, so counts and shares are approximate.", "A shell's centre is the mean energy of the middle 80% of its filled states, over all its element's atoms, and its marks are the means around their 10% and 90% points. Its count includes its share of the bonds, so a formally empty shell has one too.", "Energies are from the Fermi level, and states are counted down to −12 eV, or −17 for Ti 3d and Al 3p. A shell may have gaps between its marks, so its centre is a mean and needn't be a level. Weight in a distant band can pull a mark far out, and the centre too.", "Densities of states are of both spins, and are converged to about 5%, except beside narrow peaks and in dips. Those at the Fermi level are averaged over about 0.1 eV, so beside a steep edge they take in its tail.", "The rest of the states lies in shells that aren't named, such as most elements' outer s, or in no orbital, as between the atoms. Most metals' empty p shells aren't projected on, so their neighbours' counts and shares take in part of that weight.", "The remaining notes are on the crystal's structure and ground state.", "r²SCAN puts the magnetic metals Cr, Fe and Co too low in energy beside many of their compounds, so one that has been made can seem unstable, most of all where that element is among its competing phases.", "A non-collinear magnetic order, of which none was calculated, may be lower.", "r²SCAN can give a metal moments that are too large, or that the real one lacks, and can choose the wrong order."], "caution": "The crystal's structure or ground state is in some doubt; see the notes after the results.", "structure": {"cell": {"a": 5.073, "c": 8.097}, "sites": [["Ti", "4f", "1/3", "2/3", 0.0587], ["Fe", "2a", 0, 0, 0], ["Al", "6h", 0.8324, 0.6648, 0.25]], "relaxed_in": "r²SCAN", "starting_structure": "a calculated one from the Alexandria database"}, "values": {"filled_shells": {"Ti 3d": {"electrons_per_atom": 2.9, "centre_eV": -1.31, "lower_mark_eV": -3.8, "upper_mark_eV": -0.3}, "Fe 3d": {"electrons_per_atom": 6.8, "centre_eV": -2.37, "lower_mark_eV": -3.9, "upper_mark_eV": -0.6}, "Al 3p": {"electrons_per_atom": 2.5, "centre_eV": -3.44, "lower_mark_eV": -7.3, "upper_mark_eV": -0.9}}, "states_at_the_fermi_level_per_eV_per_atom": 0.7, "mean_states_per_eV_per_atom_in_ranges_from_the_fermi_level": {"−1.5 to 0 eV": 0.87, "−0.3 to 0 eV": 0.59, "0 to 0.3 eV": 0.73, "0 to 1.5 eV": 0.75}, "shares_at_the_fermi_level_percent": {"Ti 3d": 62, "Fe 3d": 21, "Al 3p": 9, "the rest": 7}, "states_at_the_fermi_level_per_eV_per_atom_of_its_element": {"Ti 3d": 1.32, "Fe 3d": 0.88, "Al 3p": 0.13}}, "ground_state": {"method": "r²SCAN", "program": "our DFT code", "energy_above_hull_meV_per_atom": 45, "magnetic_order": "antiferromagnetic"}, "notes_on_the_results": {"notes": ["Within 1.5 eV of the Fermi level the density of states, per eV and atom and averaged over about 0.1 eV, is highest (1.18) at −0.45 eV. It stays above half of that from −2.48 to −0.23 eV, which reaches beyond those 1.5 eV. Within 1.5 eV of the Fermi level it is lowest (0.58) at −0.20 eV.", "The remaining notes are on the crystal's structure and ground state.", "In its magnetic order, a distortion strains the crystal by up to 0.3% and shifts atoms by up to 0.02 Å, which is averaged out in the structure that is given."]}, "run_times": {"this_property": ["Our DFT code, r²SCAN single point with density of states (24 atoms, 140 k-points, 832-point k-mesh for the density of states, spin-polarised): 66 s on 16 vCPUs (AMD EPYC)."]}}